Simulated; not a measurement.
{"formula": "RuC4O4F6", "space_group": "P-1", "property": "magnetic ground state among collinear orders", "method": {"name": "r²SCAN+rVV10", "program": "dft", "known_error": "On insulators without a U in our tests, it told rightly whether a magnet has a net moment or is an antiferromagnet in 124 of 135, missed measured ordered moments by 0.4 μB on average, and gave an order to 9 of 22 that really have none. Its competing phases and elements may have used one too. Put on one zero, their energies agreed within 0.13 meV per atom in nine of ten, but about one magnetic run in fifty ended in another state."}, "notes": ["The moments are spins alone, and a site's is that within a sphere whose radius is about 0.4 of its atom's shortest bond. That holds only a third to three quarters of a 4d or 5d ion's spin.", "Without a U, the gap in r²SCAN+rVV10 of a compound with moments on an open d shell can be several times too narrow."], "caution": "Some of these results are doubtful; see the notes after them.", "values": {"magnetic_order": "ferromagnetic", "kind_of_order_is_decided_in_this_method": false, "net_moment_μB_per_formula_unit": 1.0, "magnetisation_T": 0.064, "site_moments_μB": {"Ru": 0.75}}, "structure": {"cell": {"a": 5.248, "b": 8.659, "c": 8.179, "alpha": 86.96, "beta": 80.61, "gamma": 85.16}, "sites": [["Ru", "2i", 0.1741, 0.4637, 0.0618], ["C", "2i", 0.0431, 0.2309, 0.8628], ["C", "2i", 0.0551, 0.0721, 0.7843], ["C", "2i", 0.299, 0.6242, 0.7425], ["C", "2i", 0.4776, 0.7018, 0.599], ["O", "2i", 0.0624, 0.6303, 0.7385], ["O", "2i", 0.1377, 0.674, 0.1704], ["O", "2i", 0.2119, 0.2527, 0.9498], ["O", "2i", 0.4101, 0.562, 0.8593], ["F", "2i", 0.1813, 0.9731, 0.2125], ["F", "2i", 0.1711, 0.0815, 0.626], ["F", "2i", 0.1913, 0.9631, 0.864], ["F", "2i", 0.348, 0.7602, 0.4811], ["F", "2i", 0.3319, 0.4007, 0.4682], ["F", "2i", 0.4118, 0.1855, 0.3403]], "relaxed_in": "r²SCAN+rVV10", "starting_structure": "a measured one from the Crystallography Open Database"}, "ground_state": {"method": "r²SCAN+rVV10", "program": "dft", "energy_above_hull_meV_per_atom": 134}, "notes_on_the_results": {"notes": ["The lowest orders that were compared lie within 1 meV per magnetic atom of each other, so in this method the crystal would order only below about 10 K, if at all, unless other pairs of spins couple more strongly.", "The crystal's relaxation moved far from the starting structure.", "Its volume ends 9% smaller and its cell's c ends 10% shorter than in the measured structure from which it began. The calculation leaves out thermal and zero-point expansion.", "The magnetic order is undecided, since the lowest states are too close to rank with confidence. One of them has opposed spins and no net moment, and the values are for another.", "This is the lowest state found from 22 collinear starts. With the full k-points, and relaxed only where that promised a gain, the best other state, in which the share of Ru–Ru pairs that are opposed is none at 3.51 Å, all at 7.15 Å and all at 8.50 Å, lies within 0.1 meV per Ru of it.", "The ground state leaves out spin–orbit coupling, which is strong on Ru, and can change or remove the moments, and with them the order and any gap."]}}